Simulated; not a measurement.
{"formula": "SrScSi4N7", "space_group": "P6_3mc", "property": "electric field gradients and quadrupole couplings", "method": {"name": "r²SCAN", "program": "dft", "known_error": "In our tests on 74 crystals, 83 quadrupole couplings of various elements lay typically 10% from the measured ones, and within 25% four times in five, though small ones can be far off."}, "notes": ["The gradients are for atoms at rest. Vzz is the tensor's principal value of largest size. A coupling is the size of eQVzz/h, for the isotope's tabulated quadrupole moment Q (Stone, IAEA, INDC(NDS)-0833, 2021). A site's number counts its element's sites in the structure's order.", "The remaining notes are on the crystal's structure and ground state.", "The gap in r²SCAN is typically 20 to 30% too narrow, by our tests."], "structure": {"cell": {"a": 5.898, "c": 9.603}, "sites": [["Sr", "2b", "1/3", "2/3", 0], ["Sc", "2b", "1/3", "2/3", 0.3727], ["Si", "2a", 0, 0, 0.4463], ["Si", "6c", 0.1736, 0.8264, 0.6826], ["N", "2a", 0, 0, 0.2546], ["N", "6c", 0.1572, 0.8428, 0.5051], ["N", "6c", 0.4921, 0.5079, 0.7393]], "relaxed_in": "r²SCAN", "starting_structure": "a calculated one from the Materials Cloud three-dimensional crystals database, as copied in the data set Massive Atomic Diversity"}, "values": {"sites": {"Sr": {"Vzz_1e21_V_per_m2": -0.082, "asymmetry": 0.0, "isotope": "87Sr", "quadrupole_coupling_size_MHz": 0.605, "highest_NQR_line_MHz": 0.101}, "Sc": {"Vzz_1e21_V_per_m2": -0.22, "asymmetry": 0.0, "Vzz_axis": "along c", "isotope": "45Sc", "quadrupole_coupling_size_MHz": 1.16, "highest_NQR_line_MHz": 0.248}, "Si1": {"Vzz_1e21_V_per_m2": 4.09, "asymmetry": 0.0}, "Si2": {"Vzz_1e21_V_per_m2": 5.39, "asymmetry": 0.18}, "N1": {"Vzz_1e21_V_per_m2": -0.46, "asymmetry": 0.0, "isotope": "14N", "quadrupole_coupling_size_MHz": 0.228, "highest_NQR_line_MHz": 0.171}, "N2": {"Vzz_1e21_V_per_m2": 2.34, "asymmetry": 0.38, "isotope": "14N", "quadrupole_coupling_size_MHz": 1.16, "highest_NQR_line_MHz": 0.977}, "N3": {"Vzz_1e21_V_per_m2": 2.72, "asymmetry": 0.42, "isotope": "14N", "quadrupole_coupling_size_MHz": 1.34, "highest_NQR_line_MHz": 1.15}}}, "ground_state": {"method": "r²SCAN", "program": "dft", "energy_above_hull_meV_per_atom": 0, "magnetic_order": "none"}, "run_times": {"this_property": ["r²SCAN single point with electric field gradients (26 atoms, 196 k-points): 22 s on 4 vCPUs (AMD EPYC)."]}}